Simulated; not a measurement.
{"formula": "Cs2Hg3I8·H2O", "space_group": "Cm", "property": "surface energy and band edges", "of": {"face": "(1 1 -1)", "terminations": ["I, with CsIH at 0.87 Å beneath it as cut", "I, with I at 0.76 Å and Hg at 1.28 Å beneath it as cut"]}, "method": {"name": "r²SCAN+rVV10 on a slab", "program": "dft"}, "notes": ["The cut breaks 7.0 Cs–I (3.93 to 4.16 Å) and 1.0 Hg–I (2.87 Å) bonds per nm², for the two new faces together.", "The slab's two sides differ, so its energy and stress are their means, and any pair of numbers is in the order of the terminations.", "The slab is bare and stoichiometric. A learned potential (PET-OMat) chose its cut.", "The values leave out spin–orbit coupling.", "The remaining notes are on the crystal's structure and ground state.", "The gap of a halide in r²SCAN+rVV10 is typically 25 to 35% too narrow, by our tests.", "With spin–orbit coupling a gap in r²SCAN+rVV10 is usually too narrow, so it needn't be nearer the real one than the gap without."], "caution": "Some of these results are doubtful; see the notes after them.", "values": {"mean_surface_energy_J_per_m2": null, "ionisation_energy_eV": null, "electron_affinity_eV": null}, "structure": {"cell": {"a": 7.401, "b": 21.71, "c": 7.627, "beta": 107.65}, "sites": [["Cs", "4b", 0, 0.1235, 0], ["Hg", "2a", 0.2378, 0, 0.5642], ["Hg", "4b", 0.3556, 0.1955, 0.6394], ["O", "2a", 0.8173, 0, 0.8069], ["H", "2a", 0.6923, 0, 0.8232], ["H", "2a", 0.7929, 0, 0.6747], ["I", "2a", 0.3709, 0, 0.9392], ["I", "2a", 0.8806, 0, 0.3261], ["I", "4b", 0.0091, 0.3045, 1.0119], ["I", "4b", 0.4544, 0.0976, 0.444], ["I", "4b", 0.4495, 0.3103, 0.4946]], "relaxed_in": "r²SCAN+rVV10", "starting_structure": "a measured one from the Crystallography Open Database", "slab": {"atoms": 48, "thickness_A": 17.5, "surface_cell": {"a": 8.87, "b": 11.47, "gamma": 100.7}}}, "ground_state": {"method": "r²SCAN+rVV10", "program": "dft", "energy_above_hull_meV_per_atom": 0, "magnetic_order": "none"}, "notes_on_the_results": {"notes": ["As cut, the slab has an electric field inside, from a polar cut or from charge that passes between its sides, and it wasn't relaxed. Another termination of this face needn't have one. Such a field tilts a slab's levels, and makes its energy depend on its thickness. So its figures are unreliable, and none is given as a value."], "on_the_method": {"known_error": "None applies, since it gives no value."}}, "run_times": {"this_property": ["The learned potential PET-OMat, first guess at the structure, which DFT may not use (16 atoms): 8 s on 4 vCPUs (AMD EPYC).", "The learned potential PET-OMat, screening and relaxations of candidate slabs, 5 runs (at most 128 atoms): from 85 s (1 face) to 6.7 min (14 faces) on 16 vCPUs, summing to 15 min.", "r²SCAN+rVV10 single point, 19 runs: from 23 s (32 atoms, 16 k-points) to 16 min (96 atoms, 20 k-points, cell with vacuum) on 16 vCPUs (Intel Xeon), summing to 74 min.", "r²SCAN+rVV10 single point, 7 runs (16 atoms): from 30 s (24 k-points) to 83 s (28 k-points) on 4 vCPUs (Intel Xeon), summing to 6.9 min.", "r²SCAN+rVV10 relaxation in a fixed cell, 2 runs (9 k-points, cell with vacuum): 28 s (16 atoms, 8 steps) and 60 s (32 atoms, 7 steps) on 16 vCPUs (Intel Xeon).", "r²SCAN+rVV10 single point with band energies (32 atoms, 9 k-points, bands at 20 k-points, cell with vacuum): 78 s on 16 vCPUs (Intel Xeon).", "r²SCAN+rVV10 single point with band energies, 2 runs (16 atoms, bands at 1 k-point): 21 s (15 k-points) and 52 s (20 k-points) on 4 vCPUs (Intel Xeon).", "HSE06 single point with band energies (16 atoms, 20 k-points, bands at 2 k-points): 46 s on 32 vCPUs (Intel Xeon).", "HSE06 single point (16 atoms, 4 k-points, cell with vacuum): 34 s on 16 vCPUs (Intel Xeon).", "Together these used 26 vCPU-hours.", "These runs were for 9 cuts of its faces together."]}}